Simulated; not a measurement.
{"step": "Hf(CH3NCH2)(N(CH3)2)3* → Hf(N(CH3)2)3* + CH3NCH2*", "face": "HfSi(210)", "about": "Part of a network of reactions for the thermal atomic layer deposition of HfSi on itself. The slab was cut from the crystal at rev-vdW-DF2's lattice (a = 6.878, b = 3.778, c = 5.234 Å), and is 6.0 Å thick, with its lowest 42% of atoms held and Si outermost. In rev-vdW-DF2 it had the lowest surface energy of 39 endings of 9 low-index faces that aren't polar, each in its smallest cell, at chemical potentials midway between those of the film's equilibria with its two neighbouring solids. In rev-vdW-DF2's tests of this slab with Cl, CO and an adatom, a finer k-mesh than the energies' moved an energy of adsorption by up to 0.004 eV (0.2%), a wider cell (where the site was the same) by 0.009 eV (0.5%), and more held layers by 0.07 eV (4.1%), where the percentages are of those energies' mean size.", "method": "Plane-wave PAW DFT in our DFT code. rev-vdW-DF2 made the structures and vibrations, from starts that learned potentials proposed, and r²SCAN+rVV10, optB88-vdW and RPBE are single points on those structures. optB88-vdW is close kin to rev-vdW-DF2, so their agreement shows little, and RPBE has no dispersion, so it binds large fragments too weakly. A star marks what is adsorbed. Each fragment is alone in its cell on a clean face, where a film that grows is crowded and rough. Energies are electronic, with no zero-point energy unless they say so. The slab is Hf48Si48, with its lowest 40 atoms held, in a cell of 2.14 nm² by 25 Å, with a dipole correction. Its k-mesh is 2×2 shifted for structures and 2×2 shifted for energies, which are extrapolated from a Gaussian smearing of 0.2 eV. Each energy had a search for lower electronic states. rev-vdW-DF2's also tested for a magnet, and the other methods have spin only where it found one. Wavenumbers are with the slab held still, so by the reduced mass the stretch of a bond to one of its atoms is too low, by up to about half where that atom is much the lighter. Reactants and products are each at their lowest found, and apart, from runs that aren't among those timed here. Atoms count as bonded within 1.22 times the sum of their covalent radii plus 0.1 Å, and hollows of different stacking aren't told apart.", "search": "The learned potential PET-MAD began 18 scans and 40 guesses with the bonds half made, and refined the lowest, which it also tried at 24 other places. Another learned potential climbed from 32 copies of the lowest tops. DFT tried 1 of the lowest paths, and a lower one may exist. Moves between sites and conformers are taken to be faster than the step. One calculator jumped between all these structures, which is the likely cause of any warning on its trajectory's energy.", "known_errors": ["Against 15 barriers of small molecules on Ru, Rh, Ir and NiAl, derived from measurements (three are those of functionals that match molecular beams, one of them RPBE), the mean absolute error was 0.41 eV (46% of the mean size) in rev-vdW-DF2, 0.50 (55%) in r²SCAN+rVV10, 0.35 (39%) in optB88-vdW and 0.16 (18%) in RPBE. On average rev-vdW-DF2 put the 7 from the gas 0.56 eV (77%) too low, the 5 splittings on the surface 0.29 eV (31%) too low and the 3 recombinations 0.28 eV (22%) too high. In rev-vdW-DF2, 29 differences between them of over 0.2 eV (0.87 on average) were 58% off, and 86% had the right sign. So rev-vdW-DF2 missed our pass mark (0.2 eV and 25%, with differences under 50% off and 85% right in sign). RPBE met it. Trends between faces are barely tested. No measured case had a halogen, a precursor or a large ligand, or was on Mo or a silicide.", "In all 26 whole reactions that were checked against tabulated enthalpies (of metal halides, carbonyls and RuO₄), all four methods put the way from the gaseous precursor to the film too far uphill, by a mean 1.6 to 1.9 eV a molecule (47% to 57% of the mean size). Their spread doesn't show this error, and how it's shared among the steps is unknown.", "A random 162 steps were searched again on PET-MAD alone, about three times as hard and from another seed. In rev-vdW-DF2 its top was over 0.1 eV lower (about 14% of a typical barrier) in 24, and that much higher in 11. Only 10 of the lower ones were converged saddles that lead to the products, and those were at most 0.5 eV lower.", "As a test of the program alone, VASP made r²SCAN+rVV10 single points on the same structures for 1099 steps of smaller fragments without spin. Its barriers differed from our DFT code's by a mean 0.004 eV (0.6% of their mean size), and by at most 0.03."], "outcome": "The top is a saddle that was converged on DFT's forces, with a negative curvature along its mode. DFT relaxations from its two sides gave the structures before and after it. Those could stop at 0.05 eV/Å, so either may be a shelf and no true minimum.", "top_above_the_reactants_eV": {"rev-vdW-DF2": 0.77, "r²SCAN+rVV10": 0.84, "optB88-vdW": 0.76, "RPBE": 0.62, "range": "0.22 eV, 29% of their mean size (0.08 eV without RPBE)"}, "reaction_energy_eV": {"rev-vdW-DF2": -0.08, "r²SCAN+rVV10": -0.04, "optB88-vdW": 0.0, "RPBE": -0.34, "range": "0.34 eV, 296% of their mean size (0.08 eV without RPBE)", "signs": "too near zero to tell"}, "rates": {"about": "By transition-state theory, at kT/h over the highest in free energy of the top and the two sides, with no tunnelling, diffusion or count of equivalent paths. Where two fragments meet, a constant is per site, and is to be multiplied by both coverages. The adsorbate's atoms vibrate harmonically on a rigid slab, with imaginary modes and those under 50 cm⁻¹ raised to that, which understates the entropy of what is loosely bound.", "°C": [200, 300, 400], "forward": {"rev-vdW-DF2_zero_point_change_to_the_top_eV": -0.04, "rev-vdW-DF2_prefactor_over_the_top_at_300_°C_per_s": "2.4e+13", "log10_rate_constant_per_s": {"rev-vdW-DF2": [5.5, 6.9, 7.9], "r²SCAN+rVV10": [4.7, 6.3, 7.4], "optB88-vdW": [5.6, 7.0, 8.0], "RPBE": [7.1, 8.2, 9.0], "range": [2.4, 1.9, 1.6], "range_without_RPBE": [0.9, 0.7, 0.6]}}, "backward": {"rev-vdW-DF2_zero_point_change_to_the_top_eV": 0.01, "rev-vdW-DF2_prefactor_over_the_top_at_300_°C_per_s": "2.2e+12", "log10_rate_constant_per_s": {"rev-vdW-DF2": [3.2, 4.8, 5.9], "r²SCAN+rVV10": [2.9, 4.5, 5.7], "optB88-vdW": [4.1, 5.6, 6.6], "RPBE": [2.0, 3.8, 5.1], "range": [2.1, 1.8, 1.5], "range_without_RPBE": [1.2, 1.1, 0.9]}}}, "in_rev-vdW-DF2": {"apart": {"Hf(CH3NCH2)(N(CH3)2)3*": "Hf to 3 Hf and 2 Si; C to 2 Hf; H to 1 Hf; N to 1 Hf (×3)", "Hf(N(CH3)2)3*": "Hf to 3 Hf and 2 Si; N to 1 Hf (×2)", "CH3NCH2*": "C to 2 Hf; H to 1 Hf; N to 1 Hf and 1 Si"}, "along_the_path": {"before": {"eV_against_the_top_on_the_structures_mesh": -0.76, "parting_Hf1–N5_Å": 2.23, "bonded": "Hf to 3 Hf and 2 Si; C to 2 Hf; H to 1 Hf; N to 1 Hf (×3)"}, "top": {"eV_against_the_top_on_the_structures_mesh": 0.0, "parting_Hf1–N5_Å": 3.58, "bonded": "Hf to 3 Hf and 2 Si; C to 2 Hf; N to 1 Hf (×3)"}, "after": {"eV_against_the_top_on_the_structures_mesh": -0.24, "parting_Hf1–N5_Å": 4.28, "bonded": "Hf to 3 Hf and 2 Si; C to 2 Hf; H to 1 Hf; N to 2 Hf; N to 1 Hf (×2)"}}, "at_the_top": {"bonds_to_the_slab_Å": {"Hf1–Si(s)": [2.72, 2.76], "Hf1–Hf(s)": [3.34, 3.51, 3.53], "C2–Hf(s)": [2.36, 2.5], "N5–Hf(s)": [2.08], "N23–Hf(s)": [2.32], "N32–Hf(s)": [2.36]}, "own_bonds_Å": {"C2–N5": 1.44, "N5–C6": 1.45, "Hf1–N14": 2.06, "C10–N14": 1.46, "N14–C15": 1.46, "Hf1–N23": 2.2, "C19–N23": 1.48, "N23–C24": 1.48, "Hf1–N32": 2.24, "C28–N32": 1.49, "N32–C33": 1.48}, "bader_charge_e": -0.86, "bader_charges_e": {"Hf1": 1.97, "C2": -0.15, "N5": -1.17, "C6": 0.33, "C10": 0.33, "N14": -1.16, "C15": 0.34, "C19": 0.28, "N23": -1.21, "C24": 0.29, "C28": 0.28, "N32": -1.22, "C33": 0.28}, "work_function_eV": {"clean": 4.4, "with_it": 3.56}, "d_band_centre_of_the_bonded_atoms_when_clean_eV": 1.39, "largest_move_of_a_slab_atom_Å": 0.42, "wavenumbers_cm-1": "42i 54 56 62 75 77 109 119 127 131 138 147 164 183 190 203 215 228 232 236 242 245 263 265 269 280 288 306 311 336 356 363 400 434 467 474 482 515 608 869 880 890 928 998 1002 1011 1040 1053 1060 1061 1063 1074 1079 1107 1113 1117 1118 1120 1151 1161 1184 1191 1226 1365 1376 1380 1381 1388 1399 1402 1406 1411 1414 1416 1423 1424 1429 1434 1435 1438 1441 1445 1448 1458 1461 2765 2852 2854 2858 2860 2872 2884 2885 2886 2894 2916 2916 2922 2923 2928 2936 2959 2988 2989 2997 2998 3017 3069", "structure_Å": "Hf1 0.00 0.00 1.84; C2 -2.24 -3.05 1.30; H3 -2.92 -3.92 1.45; H4 -2.50 -2.26 2.03; N5 -0.86 -3.44 1.39; C6 -0.48 -4.13 2.61; H7 -1.15 -4.99 2.80; H8 -0.54 -3.46 3.48; H9 0.55 -4.51 2.52; C10 -0.22 -0.72 4.78; H11 -0.58 -0.01 5.55; H12 -0.31 -1.74 5.21; H13 0.85 -0.52 4.62; N14 -1.00 -0.57 3.55; C15 -2.42 -0.67 3.85; H16 -2.68 -1.68 4.23; H17 -3.03 -0.47 2.96; H18 -2.71 0.06 4.63; C19 -1.89 2.38 2.69; H20 -1.84 2.10 3.76; H21 -2.13 3.46 2.63; H22 -2.70 1.81 2.22; N23 -0.59 2.11 2.02; C24 0.43 2.84 2.81; H25 0.20 3.92 2.85; H26 1.42 2.75 2.34; H27 0.48 2.45 3.84; C28 2.36 -1.97 2.83; H29 2.24 -1.82 3.92; H30 1.67 -2.75 2.50; H31 3.39 -2.32 2.66; N32 2.11 -0.71 2.08; C33 2.90 0.34 2.76; H34 3.97 0.06 2.80; H35 2.85 1.30 2.22; H36 2.56 0.49 3.81; Si(s) 0.37 0.05 -0.89; Hf(s) -0.55 -2.60 -0.48; Hf(s) 2.61 -1.18 -0.18; Hf(s) -1.00 2.41 -0.24; Si(s) -1.97 -0.17 -0.03; Hf(s) -3.70 -2.26 -0.38"}}, "notes": ["Whatever has over nine atoms other than H is in a wider cell than the rest. Each energy is taken against its own cell's clean slab."], "run_times": ["a search for a fragment's poses with the learned potential PET-MAD (132 atoms): 1,409 s on 16 vCPUs (AMD EPYC).", "a search for a step's saddles with the learned potential PET-MAD (132 atoms): 3,283 s on 16 vCPUs (Intel Xeon).", "rev-vdW-DF2 search for a saddle and its ends in our DFT code, with the learned potential PET-MAD choosing the steps (132 atoms): 3,978 s on 16 vCPUs (Intel Xeon).", "rev-vdW-DF2 relaxation of a slab in our DFT code (96 atoms): 89 s on 16 vCPUs (AMD EPYC).", "rev-vdW-DF2 single point on a slab in our DFT code, with a search for lower electronic states, 3 runs (96 to 132 atoms): 130 to 371 s each on 16 vCPUs (AMD EPYC, Intel Xeon).", "r²SCAN+rVV10 single point on a slab in our DFT code, with a search for lower electronic states, 2 runs (96 to 132 atoms): 304 to 327 s each on 16 vCPUs (AMD EPYC, Intel Xeon).", "optB88-vdW single point on a slab in our DFT code, with a search for lower electronic states, 2 runs (96 to 132 atoms): 109 to 138 s each on 16 vCPUs (AMD EPYC, Intel Xeon).", "RPBE single point on a slab in our DFT code, with a search for lower electronic states, 2 runs (96 to 132 atoms): 66 to 137 s each on 16 vCPUs (AMD EPYC).", "searches for saddles and their ends with a learned potential, and not DFT (132 atoms): 42 s on one shared H100.", "rev-vdW-DF2 force constants of an adsorbate by finite differences in our DFT code, 6 runs (132 atoms): 2,184 to 3,523 s each on 16 vCPUs (AMD EPYC, Intel Xeon)."]}